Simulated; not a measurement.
{"material": "amorphous Hf₄₈Zr₃₁Al₂₁ oxynitride with 7% N", "nominal_atomic_percent": {"Al": 7.42, "Hf": 16.96, "N": 4.53, "O": 60.15, "Zr": 10.95}, "how_its_cells_were_made": "The learned potential PET-MAD-S 1.6 cooled 6 melts of about 100 atoms (starting temperature 4200 to 4400 K) at 91 to 98 K/ps, with its pressure corrected to DFT's, to 45% of their starting temperature, and then to 300 K in a few ps. VASP, in r²SCAN+rVV10 without spin, then relaxed each glass's atoms and volume at 0 K. Springs kept the hot anions from pairing. So fast a quench leaves more disorder than a real glass has, and the composition may really crystallise or unmix.", "cell": "Number 1 of 6. One cell's values scatter about the glass's.", "atoms_in_the_cell": {"Al": 7, "Hf": 17, "N": 5, "O": 59, "Zr": 11}, "structure": {"method": "A learned potential's quench, last relaxed in r²SCAN+rVV10 by our DFT code.", "cubic_cell_side_angstrom": 10.551, "positions_angstrom": {"Al": [[5.32, 0.37, 1.81], [1.28, 8.72, 9.44], [3.38, 10.54, 7.76], [7.61, 2.78, 2.7], [1.03, 3.41, 2.38], [7.6, 3.96, 7.36], [3.51, 6.5, 2.83]], "Hf": [[4.34, 3.08, 2.33], [10.19, 0.37, 3.48], [9.4, 7.7, 5.69], [0.73, 7.93, 2.43], [2.02, 2.64, 9.61], [2.25, 0.36, 1.31], [6.43, 10.07, 8.87], [1.27, 5.75, 0.05], [9.96, 0.62, 9.1], [9.19, 3.45, 10.16], [5.71, 2.45, 9.64], [2.97, 10.2, 4.36], [3.05, 4.24, 5.16], [9.61, 3.93, 4.95], [3.75, 5.2, 8.28], [1.1, 1.58, 6.27], [6.13, 5.35, 4.54]], "N": [[3.98, 6.01, 4.59], [6.23, 0.77, 0.12], [7.79, 4.12, 4.0], [8.68, 7.08, 7.72], [5.02, 0.9, 8.0]], "O": [[7.75, 6.32, 0.44], [6.54, 9.78, 2.51], [1.74, 4.56, 8.82], [10.19, 0.45, 7.12], [5.54, 8.3, 9.26], [8.76, 9.65, 4.96], [0.68, 7.77, 6.41], [4.94, 3.48, 4.4], [5.62, 5.64, 9.16], [9.64, 1.83, 5.11], [7.87, 9.1, 10.2], [8.02, 0.62, 8.27], [10.37, 4.43, 3.13], [6.36, 0.53, 5.19], [0.01, 2.57, 8.9], [9.85, 5.24, 9.51], [6.04, 1.96, 2.53], [1.22, 0.72, 10.22], [7.01, 7.26, 5.24], [9.3, 4.05, 7.08], [6.71, 9.15, 6.97], [2.82, 9.27, 8.88], [3.06, 9.52, 6.34], [6.75, 6.17, 2.75], [0.8, 1.66, 2.44], [7.1, 2.5, 6.53], [2.25, 7.84, 3.89], [4.57, 8.91, 4.42], [7.45, 3.42, 9.06], [4.58, 7.37, 1.56], [1.94, 6.25, 1.95], [0.76, 7.07, 9.05], [10.22, 6.77, 1.01], [9.65, 7.27, 3.54], [4.39, 5.05, 2.14], [6.6, 5.18, 6.59], [4.04, 10.05, 0.84], [10.21, 9.23, 9.42], [4.39, 6.93, 7.18], [0.87, 3.78, 0.63], [2.22, 5.64, 6.65], [3.2, 1.46, 5.47], [1.79, 8.62, 0.6], [8.99, 1.42, 0.12], [1.11, 3.48, 5.66], [9.7, 9.53, 2.04], [3.1, 2.21, 0.84], [2.23, 1.36, 7.95], [4.18, 3.76, 6.8], [1.04, 0.11, 4.98], [3.16, 6.35, 9.98], [1.5, 9.85, 2.83], [8.54, 1.28, 2.76], [2.53, 3.59, 3.27], [3.92, 3.36, 9.29], [3.83, 0.81, 2.89], [8.39, 3.81, 1.41], [9.98, 5.79, 5.56], [5.68, 3.67, 0.69]], "Zr": [[6.47, 9.16, 4.52], [8.03, 10.43, 1.18], [8.25, 0.72, 6.25], [3.92, 8.26, 10.45], [8.7, 5.76, 2.34], [0.18, 5.63, 7.52], [5.79, 5.73, 0.71], [2.86, 7.45, 5.85], [9.08, 7.4, 9.72], [6.43, 7.12, 7.45], [5.14, 1.98, 6.08]]}}, "density": {"method": "The volume that VASP's r²SCAN+rVV10 gave after the learned potential's quench.", "known_error": "It was 4% from the measured density (root mean square) in 45 oxide glasses and dense films.", "g_per_cm3": 7.41}, "thermal_conductivity": {"method": "Calculated by the harmonic theory of Allen and Feldman, in r²SCAN+rVV10 without spin, by our plane-wave PAW DFT code. That relaxed the cell's atoms again at its volume, to 0.003 eV/Å, and found its force constants by perturbation theory, at 500 eV and Γ. They were interpolated to 4×4×4 wavevectors, with the long-ranged forces of the Born charges. A mode's diffusivity sums its couplings to the others by the heat flux, and we gave that sum's delta function a Gaussian's standard deviation of 1.2 meV, which is four spacings of the lower half of the modes. The modes have Bose–Einstein statistics, and the structure is frozen at every temperature. Anharmonicity, the long free paths of sound waves, any electrons' heat and a film's interfaces are left out.", "known_error": "It usually reads low, and it failed its check on films. For about 55 bulk oxide glasses at room temperature, it gave a median 0.8 of the measured value, and 0.65 to 1.1 for eight in ten. About a quarter of those were measured as diffusivities, which we multiplied by our own heat capacities. For 19 oxide and nitride films the median was 0.8 too, but that range was 0.5 to 1.6, and it predicted the changes between one laboratory's films no better than assuming none. In–Zn and In–Ga–Zn oxides read 0.45 to 0.75, and no oxide of Hf or Zr could be checked. Other temperatures are nearly unchecked, and the cold values can be much lower still, as Si₃N₄'s was at 100 K.", "at_300_k_w_per_m_k": 0.938, "along_x_y_and_z_at_300_k_w_per_m_k": [0.957, 0.892, 0.965], "by_temperature_w_per_m_k": {"100 K": 0.435, "150 K": 0.621, "200 K": 0.762, "250 K": 0.864, "300 K": 0.938, "400 K": 1.03, "500 K": 1.08, "600 K": 1.11}}, "dielectric_response": {"method": "Perturbation theory in r²SCAN+rVV10 by our DFT code, on a shifted 2×2×2 mesh, with the ions' part from the harmonic modes at Γ. One soft mode can dominate that part in a cell.", "known_error": "These weren't themselves checked against measurements. In 356 oxide cells both constants were a median 2% above those of a method in VASP, whose static constant erred by about 25% against measured oxides. That one was 1.6 to 1.8 times too high for five of nine films with much La or Zr, and only 0.4 to 0.6 of the four highest measured constants, those of Nb₂O₅, SrTa₂O₆, LaLuO₃ and a bismuth borate.", "electronic_dielectric_constant": 4.6, "static_dielectric_constant": 21.7, "mean_born_charges_e": {"Al": 3.02, "Hf": 4.95, "N": -3.0, "O": -2.5, "Zr": 5.17}}, "run_times": ["r²SCAN+rVV10 relaxation, perturbation theory with a field and Allen–Feldman sums in our DFT code (99 atoms): 669 s on 16 vCPUs (AMD EPYC)."]}